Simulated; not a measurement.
{"formula": "V2Fe", "space_group": "I4/mmm", "property": "magnetic ordering temperature, exchange couplings and magnons", "method": {"name": "r²SCAN linear response, with a classical Monte Carlo", "program": "The DFT code and UppASD 6.0.2"}, "notes": ["The spins are turned slightly, with all the electrons free to relax, and the energy is mapped on E = −Σ J e·e over pairs of unit vectors, so a positive J favours parallel spins.", "The Curie–Weiss temperature is much rougher than an ordering temperature, and can have the wrong sign where couplings compete.", "A coupling's neighbours are the number of such pairs that an atom of its first site has, on average.", "The remaining notes are on the crystal's structure and ground state.", "r²SCAN puts the magnetic metals Cr, Fe and Co too low in energy beside many of their compounds, so one that has been made can seem unstable, most of all where that element is among its competing phases.", "r²SCAN can give a metal moments that are too large, or that the real one lacks, and can choose the wrong order."], "caution": "Some of these results are doubtful; see the notes after them.", "values": {"neel_temperature_K": 1180, "mean_field_temperature_K": 1670, "curie_weiss_temperature_K": -3450, "model_keeps_the_order": true, "magnon_bandwidth_meV": 654, "fastest_magnon_speed_km_per_s": 150, "mean_spins_with_what_they_induce_μB": {"V": 1.37, "Fe": 2.0}, "chief_couplings": [{"pair": "V–Fe", "distance_Å": 2.54, "neighbours": 4, "spins": "opposed", "J_meV": -68.4}, {"pair": "V–Fe", "distance_Å": 2.94, "neighbours": 1, "spins": "parallel", "J_meV": -8.6}, {"pair": "V–Fe", "distance_Å": 4.17, "neighbours": 4, "spins": "parallel", "J_meV": -8.2}, {"pair": "V–Fe", "distance_Å": 4.9, "neighbours": 8, "spins": "opposed", "J_meV": -11.8}, {"pair": "V–V", "distance_Å": 2.57, "neighbours": 4, "spins": "opposed", "J_meV": -52.8}, {"pair": "V–V", "distance_Å": 2.89, "neighbours": 1, "spins": "parallel", "J_meV": -3.5}, {"pair": "V–V", "distance_Å": 2.96, "neighbours": 4, "spins": "parallel", "J_meV": -34.2}, {"pair": "V–V", "distance_Å": 4.14, "neighbours": 4, "spins": "parallel", "J_meV": -9.0}, {"pair": "Fe–Fe", "distance_Å": 2.96, "neighbours": 4, "spins": "parallel", "J_meV": 2.5}, {"pair": "Fe–Fe", "distance_Å": 4.19, "neighbours": 4, "spins": "parallel", "J_meV": -19.4}]}, "structure": {"cell": {"a": 2.962, "c": 8.769}, "sites": [["V", "4e", 0, 0, 0.3352], ["Fe", "2a", 0, 0, 0]], "relaxed_in": "r²SCAN", "starting_structure": "a guess, made by putting other elements into a structure that a learned potential had relaxed, and scaling its cell"}, "ground_state": {"method": "r²SCAN", "program": "dft", "energy_above_hull_meV_per_atom": 2, "magnetic_order": "antiferromagnetic"}, "notes_on_the_results": {"notes": ["The state that began with all its spins parallel has reversed spins on V, and lies 12 meV per spin above this order in r²SCAN, which is far less than spins in those directions do in the model. So its spins don't follow the model, and none of these values can be relied on.", "In this calculation it is a metal.", "All of one atom's couplings add up to: V +332, Fe +581 meV. In such a sum each counts as positive where it favours this order. The model fades them out between 12 and 24 Å, and each sum is of the faded ones, though the chief couplings are given whole. In the model, parallel spins lie 657 meV per spin above this order, with the structure held.", "In the model this order is stable against every small turn, so no spiral, canting or other order lies lower.", "Couplings that oppose this order cancel 45% of those that favour it. The Monte Carlo's figure is sensitive to errors in that share.", "The magnons are from linear spin-wave theory without anisotropy. The long waves' speed in the slowest direction couldn't be settled. The higher magnons would be broadened by the electrons' spin flips.", "The response is on a k-mesh of 1,152 points, with a smearing of 0.1 eV.", "A metal's distant couplings converge slowly. In our test on 142 metals of up to 16 atoms, by the force theorem, a k-mesh 1.5 times as fine, with the couplings faded out by 36 Å, changed the mean-field temperature by a median 1%. It changed those stiffnesses and magnon speeds that we would give as values by a median 3%, and one in ten by over 14%, and it reversed the order's stability against small turns in 9 of the metals."]}, "run_times": {"this_property": ["r²SCAN single point (6 atoms, 243 k-points, spin-polarised, light settings): 6 s on 4 vCPUs (Intel Xeon).", "r²SCAN single point with exchange couplings (6 atoms, 1,152 k-points, spin-polarised): 4.9 min on 8 vCPUs (Intel Xeon).", "UppASD, classical Heisenberg Monte Carlo temperature scan with the model's ground state and spin waves (6 spins and 13,644 couplings per cell, supercells of some thousands of spins): 28 min on 4 vCPUs (AMD EPYC).", "Together these used 2.5 vCPU-hours."]}}